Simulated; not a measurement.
{"formula": "Y3Ir9Sn3Si2", "space_group": "P-62m", "property": "electric field gradients and quadrupole couplings", "method": {"name": "r²SCAN", "program": "dft", "known_error": "These runs use's own PAW data, which differ from the ground state's."}, "notes": ["The gradients are for atoms at rest. Vzz is the tensor's principal value of largest size. A coupling is the size of eQVzz/h, for the isotope's tabulated quadrupole moment Q (Stone, IAEA, INDC(NDS)-0833, 2021). A site's number counts its element's sites in the structure's order.", "Spin–orbit coupling is left out, which can move the gradients at and beside Ir and Sn. In our tests it moved some heavy elements' by next to nothing, and Bi's in Bi₂Se₃ by over half."], "caution": "Some of these results are doubtful; see the notes after them.", "values": {"sites": {"Y": {"Vzz_1e21_V_per_m2": 1.15, "asymmetry": 0.05}, "Ir1": {"Vzz_1e21_V_per_m2": 18.9, "asymmetry": 0.55, "Vzz_axis": "along c", "isotope": "191Ir", "quadrupole_coupling_size_MHz": 372, "highest_NQR_line_MHz": 195}, "Ir2": {"Vzz_1e21_V_per_m2": 17.0, "asymmetry": 0.74, "Vzz_axis": "along c", "isotope": "191Ir", "quadrupole_coupling_size_MHz": 335, "highest_NQR_line_MHz": 182}, "Sn": {"Vzz_1e21_V_per_m2": -2.8, "asymmetry": 0.79}, "Si": {"Vzz_1e21_V_per_m2": -1.81, "asymmetry": 0.0}}}, "structure": {"cell": {"a": 9.706, "c": 3.565}, "sites": [["Y", "3f", 0.4007, 0, 0], ["Ir", "3g", 0.164, 0, 0.5], ["Ir", "6k", 0.1855, 0.7033, 0.5], ["Sn", "3f", 0.7611, 0, 0], ["Si", "2c", "1/3", "2/3", 0]], "relaxed_in": "r²SCAN", "starting_structure": "a guess, made by putting other elements into another crystal's structure, and relaxing or resizing it with learned potentials"}, "ground_state": {"method": "r²SCAN", "program": "dft", "energy_above_hull_meV_per_atom": 26, "magnetic_order": "none"}, "notes_on_the_results": {"notes": ["By Löwdin's projections in the DFT code, Ir1's d orbitals hold 8.18 electrons, and dxy + dx²−y² − (dxz + dyz)/2 − dz² is −0.14, with z along the axis of Vzz; Ir2's d orbitals hold 8.14 electrons, and dxy + dx²−y² − (dxz + dyz)/2 − dz² is −0.03, with z along the axis of Vzz. These counts move charge from anions to cations, so they compare only between sites with like neighbours, and to about 0.03 electron. A positive imbalance makes Vzz more positive, but uneven p orbitals, which aren't counted, often outweigh it.", "The gradient at Ir1 and Ir2 is less sure than the known error says.", "At Y, Sn and Si, a coarser mesh of k-points may change the gradient by up to a quarter, or by 0.04 × 10²¹ V/m² where it is small."]}, "run_times": {"this_property": ["r²SCAN single point with electric field gradients (17 atoms, 882 k-points): 3.1 min on 4 vCPUs (Intel Xeon).", "r²SCAN single point with electric field gradients on a coarser k-mesh as a check (17 atoms, 350 k-points): 64 s on 4 vCPUs (Intel Xeon).", "r²SCAN single point (17 atoms, 350 k-points): 2.5 min on 4 vCPUs (Intel Xeon).", "Together these used 27 vCPU-minutes."]}}